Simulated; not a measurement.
{"formula": "FeAl2Cl8", "space_group": "C2/m", "property": "magnetic ground state among collinear orders", "method": {"name": "r²SCAN+U+rVV10 (U = 2.5 eV on Fe)", "program": "dft", "known_error": "On oxides and halides with a U in our tests, it told rightly whether a magnet has a net moment or is an antiferromagnet in 158 of 184, missed measured ordered moments by 0.3 μB on average, and gave an order to 10 of 11 that really have none. Its competing phases and elements may have used any of our builds. Put on one zero, their energies agreed within 0.13 meV per atom in nine of ten, but about one magnetic run in fifty ended in another state."}, "notes": ["The moments are spins alone, and a site's is that within a sphere whose radius is about 0.4 of its atom's shortest bond.", "In our tests on five chlorides and bromides, the gap in r²SCAN with a U was up to 1.5 eV too narrow."], "caution": "Some of these results are doubtful; see the notes after them.", "structure": {"cell": {"a": 12.54, "b": 7.534, "c": 5.905, "beta": 93.97}, "sites": [["Fe", "2a", 0, 0, 0], ["Al", "4i", 0.1766, 0, 0.63], ["Cl", "4i", 0.167, 0, 0.2609], ["Cl", "4i", 0.3392, 0, 0.7374], ["Cl", "8j", 0.0874, 0.2209, 0.7595]], "relaxed_in": "r²SCAN+U+rVV10 (U = 2.5 eV on Fe)", "starting_structure": "a calculated one from the Alexandria database"}, "values": {"magnetic_order": "antiferromagnetic", "kind_of_order_is_decided_in_this_method": false, "net_moment_μB_per_formula_unit": 0.0, "site_moments_μB": {"Fe": [3.63, -3.63]}, "list_of_orders": [{"order": "the ground state's order (spins opposed in all of the Fe–Fe pairs at 5.91 Å and all at 7.31 Å)", "energy_meV_per_magnetic_atom": -0.5}, {"order": "spins opposed in all of the Fe–Fe pairs at 5.91 Å and half at 7.31 Å", "energy_meV_per_magnetic_atom": -0.3}, {"order": "spins opposed in none of the Fe–Fe pairs at 5.91 Å and all at 7.31 Å", "energy_meV_per_magnetic_atom": -0.3}, {"order": "spins opposed in all of the Fe–Fe pairs at 5.91 Å and none at 7.31 Å", "energy_meV_per_magnetic_atom": -0.2}, {"order": "parallel spins", "energy_meV_per_magnetic_atom": 0}]}, "ground_state": {"method": "r²SCAN+U+rVV10", "program": "dft", "energy_above_hull_meV_per_atom": 27}, "notes_on_the_results": {"notes": ["By their coarse meshes of k-points, the list's energies can be several meV off.", "The lowest orders that were compared lie within 1 meV per magnetic atom of each other, so in this method the crystal would order only below about 10 K, if at all, unless other pairs of spins couple more strongly.", "The crystal's relaxation moved far from the starting structure.", "The magnetic order is undecided, since the lowest states are too close to rank with confidence. One of them has a net moment of 4.0 μB per formula unit, and the values are for another. Spins are opposed in all of the Fe–Fe pairs at 5.91 Å and in all at 7.31 Å.", "This is the lowest state found from 11 collinear starts. The list's distances and energies, per Fe, are from rougher runs with fewer k-points, on the structure relaxed from parallel spins. With the full k-points, and relaxed only where that promised a gain, this state lies 0.5 meV per Fe below parallel spins. Relaxing this order promised next to no gain, so its structure is the one to which the parallel start relaxed. The gap depends on the order: in r²SCAN+U+rVV10 and on the same k-points, another state, with a net moment of 4.0 μB per formula unit, has a gap that is 0.09 eV narrower. The list leaves out further states, from −0.2 up.", "The electrons with a U may settle in several states, and this is the lowest that a search found in this cell."]}}